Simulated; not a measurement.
{"property": "capture of carriers at a defect's level", "host": "4H-SiC", "formula": "SiC", "space_group": "P6_3mc", "defect": "Si on a site of C next to an interstitial N", "symbol": "Si_C–N_i", "level": "(+2/+1)", "lies_on": "the hexagonal site of C", "series": ["Capture at the levels of Si_C–N_i in 4H-SiC", "Capture at the (+2/+1) level of Si_C in 4H-SiC, alone and with a neighbouring defect", "Capture at the (+2/+1) level of N_i in 4H-SiC, alone and with a neighbouring defect"], "method": "Every value is calculated by DFT, and not measured, in our plane-wave PAW DFT code. Each is under its method's name: the screened hybrid HSE06; DD-r²SCAN, which is r²SCAN with a share of 1/ε∞ = 0.151 of unscreened exact exchange; the middle-range hybrid HISS; or plain r²SCAN, whose gap is too narrow. The cell has 160 sites, on r²SCAN's lattice, with a shifted 2×2×2 k-mesh and smooth cutoffs centred on 480 eV (HSE06 and HISS) and 510 eV (DD-r²SCAN and r²SCAN). Each charge's start came from a search of many sites, shapes and spins in r²SCAN and HSE06, on an earlier build, or from further HSE06 relaxations that bettered it. HSE06 relaxed those starts. To find two states that a downhill path joins, one charge's structure is then given the other charge and relaxed. Each method relaxed both states at those spins, and followed each along the line through the minima, with closed shells kept unpolarised. Lower electronic states were searched for at both minima's structures, and not at the other points. The points take a looser SCF tolerance than the default, which moved a test's energy by under 0.2 meV. Where the carrier leaves its orbital on the defect, the difference of the two curves is extended as a straight line. Levels have Kumagai and Oba's correction (Phys. Rev. B 89, 195205), and count from that method's own band edges. The ions beyond the cell are added, as a second vibration that a point charge displaces, to the relaxation energies, Huang–Rhys factors, light, barriers and cross-sections. Cross-sections follow Alkauskas, Yan and Van de Walle (Phys. Rev. B 90, 075202), on each method's anharmonic curves. All take HSE06's electron–phonon coupling with the bands within 26 meV of the edge, uncorrected for the cell's charge, and a point charge's Sommerfeld factor at HSE06's harmonic mean mass. That analysis is by our own code. There is no spin–orbit coupling, dispersion term, vibrational entropy or narrowing of the gap by vibrations.", "lab_check": {"result": "This kind missed most of the marks that were set before it was compared with measurements. Only its levels passed. The figures are HSE06's, mostly for Si, Ge and GaN, and no gate oxide or silicon nitride was checked.", "levels": "Passed in HSE06 and DD-r²SCAN, and missed in the other two. 55 of 57 were found, and missed by 0.13 eV on average (10% of the gap), and by up to 0.67. DD-r²SCAN's missed by 0.13, HISS's by 0.18 and r²SCAN's by 0.28. Differences within a host missed by 0.14 eV, which is 90% of their mean size, though those over 0.2 eV had the right sign in 93% of pairs. The only three in oxides (Ga₂O₃ and ZnO) were all about 0.4 eV too shallow (34 to 71% of their depth). HSE06's gaps of GaN and AlN are 8% too narrow, and the other hybrids' 5 to 16% too wide. Oxides' gaps may be further off.", "relaxation_energies": "Missed. 20 were too large by 0.17 eV on average (53% of the measured mean), as an offset and not a factor, and the other hybrids' were larger still. In GaN about 0.07 eV of that comes from how the measured ones are defined. Changes within a host were good to 28%, and those over 0.1 eV had the right sign in 96% of pairs. Ten phonon energies were 37% too low, largely as they leave out the ions beyond the cell.", "light": "Missed. All 16 energies were too low, by 0.45 eV on average (17%; DD-r²SCAN's missed by 12% and HISS's by 11%) and by up to 1.3 in ZnO, though changes over 0.2 eV within a host all had the right sign. Ten widths in GaN were within 11% on average, but their order was unreliable.", "cross_sections": "Missed badly. 30 of 44 got a value. The 16 that release under three times their relaxation energy were off by a median factor of 10, and by up to 10⁵. The other 14 were off by a median factor of about 6,000, and by up to 10¹⁰ or more, nearly all too low, as were all 7 at attractive centres.", "barriers": "Missed. The cross-sections' own had a value for only 11, which missed by 0.02 eV on average, or as much as their size. Of the 16 classical barriers on the curves, 8 were under 0.1 eV, and the rest were 0.12 to 2.3 eV. So a high barrier or a small cross-section here doesn't show that the real capture is slow."}, "known_error": "A random sample, of 69 levels of 25 defects, was repeated in HSE06 in a cell about twice as large, at one k-point. In gaps over 2 eV the levels moved by 0.3% of the gap on average, the relaxation energies by 1.5% of their mean and the barriers by 5% of theirs. In narrower gaps those were 1.3%, 7% and 27%, the last mostly in a few cases. Cross-sections typically moved under twofold, but at worst by over 10⁵ (in Ge). By the later, fuller set of those repeats, about one in nine distances between the minima, and one in seven Huang–Rhys factors, moved by 10% or more. Searching 26 crossings in all coordinates changed their barriers by about 20% of their mean, and lowered 5 by over 0.1 eV. In a small cell, VASP's HSE06 repeated 172 sums of the two relaxation energies to 0.3% of their mean in the wider gaps, and to 0.5% in the narrower. In one more it ended in another electronic state, and was 55% higher. A barrier that rests on an extended curve is rough. Searching 61 defects again, with three times the random moves, found a lower state at 7 of their 183 stable charges (4%).", "definitions": "Q is the mass-weighted distance along the straight line from the higher charge's minimum (x = 0) to the lower's (x = 1). A charge's relaxation energy is its energy at the other's structure above its own minimum. Its phonon energy is from the cell's curvature along Q about that minimum, and its Huang–Rhys factor counts the phonons in its relaxation. A barrier on the curves is the least classical energy at which the two states meet, with the carrier at its band's edge. Tunnelling or a crossing off the line can make a real activation energy far lower, and a repulsive centre's field adds to it. Marcus's is (released − λ)²/4λ, for the mean relaxation energy λ, where the two are within twofold. A capture is inverted if it releases more than the final charge's relaxation energy. Light's energies are vertical ones, between the level and that band's edge. They're given where they lie in the gap and both charges keep the carrier on the defect, and don't show that it glows. A width is at half height, for a Gaussian. It takes one vibration along the line for all those in the cell, and so is narrower than they would give wherever soft and stiff ones both take part. A cross-section is for direct capture by many phonons alone, into one final structure, and is the coefficient over √(3kT/m), with the density-of-states mass. It leaves out capture through excited or hydrogen-like states, other vibrations, Auger capture and light, so a real one can be far larger. The carrier is taken to be in its band, though many oxides trap holes by themselves. A host's atom between the sites, with an empty site beside it, has sometimes just swung aside by about 1 Å, with its bonds whole. A small v is a vacancy.", "notes_with_values_in_HSE06_unless_they_name_another_method": ["Some of these results are doubtful; see the notes after them."], "band_gap_eV": {"HSE06": 3.14, "DD-r²SCAN": 3.5, "HISS": 3.68, "r²SCAN": 2.61}, "level_above_valence_band_eV": {"HSE06": 0.88, "DD-r²SCAN": 1.04, "HISS": 1.06, "r²SCAN": 0.6}, "distance_between_the_minima_u½Å": {"HSE06": 1.71, "DD-r²SCAN": 1.81, "HISS": 1.81, "r²SCAN": 1.65}, "longest_move_of_an_atom_Å": {"HSE06": 0.24, "DD-r²SCAN": 0.23, "HISS": 0.23, "r²SCAN": 0.22}, "part_of_each_relaxation_energy_from_ions_beyond_the_cell_eV": 0.09, "states": [{"charge": 2, "net_spin_μB": 1, "structure_in_HSE06": "One N lies 0.74 Å from a 4-fold site of C, with 3 Si at 1.69 to 1.72 Å. One Si lies between the sites, with 1 N at 1.69 Å, 2 C at 1.98 to 2.24 Å and 3 Si at 2.20 to 2.32 Å. Those two atoms are 1.69 Å apart.", "relaxation_energy_eV": {"HSE06": 0.48, "DD-r²SCAN": 0.49, "HISS": 0.55, "r²SCAN": 0.43}, "phonon_energy_meV": {"HSE06": 33, "DD-r²SCAN": 32, "HISS": 35, "r²SCAN": 31}, "Huang_Rhys_factor": {"HSE06": 13.0, "DD-r²SCAN": 14.0, "HISS": 14.0, "r²SCAN": 12.0}}, {"charge": 1, "net_spin_μB": 0, "structure_in_HSE06": "One N lies 0.92 Å from a 4-fold site of C, with 3 Si at 1.68 to 1.69 Å. One Si lies 0.99 Å from a 4-fold site of C, with 1 N at 1.68 Å, 2 C at 2.07 to 2.46 Å and 3 Si at 2.11 to 2.29 Å. Those two atoms are 1.68 Å apart.", "relaxation_energy_eV": {"HSE06": 0.6, "DD-r²SCAN": 0.63, "HISS": 0.73, "r²SCAN": 0.52}, "phonon_energy_meV": {"HSE06": 40, "DD-r²SCAN": 39, "HISS": 42, "r²SCAN": 39}, "Huang_Rhys_factor": {"HSE06": 13.0, "DD-r²SCAN": 15.0, "HISS": 16.0, "r²SCAN": 12.0}}], "electron_capture": {"reaction": "Si_C–N_i(+2) + e⁻ → Si_C–N_i(+1)", "centre": "attractive", "energy_released_eV": {"HSE06": 2.26, "DD-r²SCAN": 2.46, "HISS": 2.62, "r²SCAN": 2.01}, "barrier_rests_on_an_extended_curve_in": "HSE06, DD-r²SCAN, HISS and r²SCAN", "Marcus's_barrier_eV": {"HSE06": 1.37, "DD-r²SCAN": 1.6, "HISS": 1.54, "r²SCAN": 1.22}, "emitted_light_eV": {"HSE06": 1.66, "DD-r²SCAN": 1.83, "HISS": 1.89, "r²SCAN": 1.49}, "its_width_at_0_K_eV": {"HSE06": 0.41, "DD-r²SCAN": 0.41, "HISS": 0.45, "r²SCAN": 0.38}, "absorbed_light_that_frees_the_carrier_eV": {"HSE06": 2.74, "DD-r²SCAN": 2.95, "HISS": 3.17, "r²SCAN": 2.44}, "doubts_on_the_cross_section": "In HSE06 the capture releases over three times its relaxation energy, where one vibration gives far too little, and other routes usually take over. An attractive centre often captures much faster through its hydrogen-like states.", "direct_multiphonon_cross_section_at_300_K_cm²": {"HSE06": 1e-21, "DD-r²SCAN": 5.9e-22, "HISS": 1.1e-21, "r²SCAN": 1.2e-20}, "its_range_among_the_hybrids_in_decades": 0.3, "in_HSE06": {"coupling_eV_per_u½Å": 0.097, "coupling_taken_at": "Si_C–N_i(+1)", "Sommerfeld_factor_at_300_K": 19.0, "coefficient_at_300_K_cm³_per_s": 2e-14, "cross_section_cm²": {"150 K": 2e-22, "450 K": 9.7e-21}, "its_activation_energy_near_300_K_eV": 0.11}}, "hole_capture": {"reaction": "Si_C–N_i(+1) + h⁺ → Si_C–N_i(+2)", "centre": "repulsive", "energy_released_eV": {"HSE06": 0.88, "DD-r²SCAN": 1.04, "HISS": 1.06, "r²SCAN": 0.6}, "barrier_on_the_curves_eV": {"r²SCAN": 0.02}, "Marcus's_barrier_eV": {"HSE06": 0.05, "DD-r²SCAN": 0.1, "HISS": 0.07, "r²SCAN": 0.01}, "emitted_light_eV": {"HSE06": 0.4, "DD-r²SCAN": 0.55, "HISS": 0.51, "r²SCAN": 0.16}, "its_width_at_0_K_eV": {"DD-r²SCAN": 0.35, "HISS": 0.36}, "absorbed_light_that_frees_the_carrier_eV": {"HSE06": 1.48, "DD-r²SCAN": 1.67, "HISS": 1.79, "r²SCAN": 1.12}, "doubts_on_the_cross_section": "With the coupling at Si_C–N_i(+1) instead, HSE06 gives 3.4e-19 cm².", "direct_multiphonon_cross_section_at_300_K_cm²": {"HSE06": 5e-18, "DD-r²SCAN": 9.4e-19, "HISS": 1.6e-18, "r²SCAN": 2.8e-17}, "its_range_among_the_hybrids_in_decades": 0.7, "in_HSE06": {"coupling_eV_per_u½Å": 0.035, "coupling_taken_at": "Si_C–N_i(+2)", "Sommerfeld_factor_at_300_K": 0.0028, "coefficient_at_300_K_cm³_per_s": 4.6e-11, "cross_section_cm²": {"150 K": 6.3e-19, "450 K": 1.5e-17}, "its_activation_energy_near_300_K_eV": 0.07}}, "agreement_between_methods": {"the_level_lies": {"in the gap's lower half": "HSE06, DD-r²SCAN, HISS and r²SCAN"}, "the_lower_barrier_on_the_curves_is": {"the hole's": "HSE06, DD-r²SCAN, HISS and r²SCAN"}, "the_electron's_capture_is": {"inverted": "HSE06, DD-r²SCAN, HISS and r²SCAN"}, "the_hole's_capture_is": {"inverted": "HSE06, DD-r²SCAN, HISS and r²SCAN"}, "range_of_λ_among_the_hybrids_as_percent_of_its_mean": 17}, "atoms_in_HSE06": {"orbital_that_takes_the_carrier": "By Löwdin's projections at x = 0.5 and one k-point, which can make like atoms differ, it has 20% on N1 (mostly p), 20% on Si4 (mostly p), 16% on Si1 (mostly p) and 7% on C2 (mostly p), and 6% on the half of the atoms that is furthest from the defect.", "bonds_and_near_distances_that_change_most_Å_from_+2_to_+1": ["N1–Si4 2.85 → 3.07", "C2–Si1 2.242 → 2.461", "C1–Si1 1.979 → 2.074", "Si4–Si1 2.201 → 2.111", "C2–Si6 1.899 → 1.835", "Si4–C3 1.810 → 1.847", "Si3–N1 1.719 → 1.687"], "columns": "atom | place at x = 0, in Å from the defect's middle | move to x = 1, in Å | moments at x = 0 and 1, in μB", "nearest_atoms": ["N1 | 0.76 0.08 0.36 | 0.21 -0.09 -0.07 | 0.17 0.00", "Si1 | -0.76 -0.08 -0.36 | 0.15 0.10 0.07 | 0.16 0.00", "Si2 | 0.56 -1.54 0.86 | 0.04 -0.02 -0.02 | 0.01 0.00", "Si3 | 1.93 1.29 0.70 | 0.05 -0.02 0.00 | 0.01 0.00", "C1 | -1.18 -1.99 -0.04 | 0.01 0.02 -0.01 | 0.00 0.00", "Si4 | -1.62 1.58 0.80 | -0.03 -0.07 -0.01 | 0.21 0.00", "Si5 | 0.15 0.44 -2.30 | -0.01 -0.01 0.01 | 0.02 0.00", "C2 | -2.92 0.46 -0.05 | -0.10 0.02 0.00 | 0.09 0.00", "C3 | -1.31 3.16 -0.04 | -0.01 -0.02 0.01 | 0.03 0.00", "Si6 | -4.45 1.37 0.60 | -0.03 0.00 -0.01 | 0.03 0.00"]}, "curves_in_HSE06": {"columns": "x | Q in u½Å | the cell's energy in eV above its own minimum, of Si_C–N_i(+2) | of Si_C–N_i(+1). Brackets mark a point that the curve leaves out, as one charge's electrons are changing their state there or before it, and a dash one that wasn't obtained.", "points": ["-2.78 | -4.76 | 2.704 | –", "-2.23 | -3.81 | 1.542 | –", "-1.33 | -2.27 | 0.548 | (1.960)", "-0.61 | -1.04 | 0.129 | 1.150", "0.00 | 0.00 | 0.000 | 0.510", "0.25 | 0.43 | 0.024 | 0.299", "0.50 | 0.86 | 0.096 | 0.137", "0.75 | 1.28 | 0.219 | 0.035", "1.00 | 1.71 | 0.394 | 0.000", "1.50 | 2.57 | 0.914 | 0.146", "2.02 | 3.45 | 1.684 | 0.601", "2.55 | 4.37 | (2.731) | 1.396", "3.12 | 5.34 | (4.008) | 2.593"]}, "host_crystal": {"primitive_cell_Å": ["3.0779 0.0000 0.0000", "-1.5390 2.6655 0.0000", "0.0000 0.0000 10.0772"], "supercell_matrix": [[0, 4, 0], [2, -1, -1], [-5, -2, 0]], "nearest_image_Å": 12.3, "means_over_directions_in_r²SCAN": {"optical_permittivity": 6.64, "static_permittivity": 10.0, "mean_longitudinal_optical_phonon_meV": 121}, "masses_of_one_band_and_valley_in_HSE06": {"electron": {"density_of_states": 0.35, "harmonic_mean": 0.34}, "hole": {"density_of_states": 1.6, "harmonic_mean": 0.68}}}, "notes_on_the_results": {"notes_with_values_in_HSE06_unless_they_name_another_method": ["This Si_C–N_i(+2) lies 0.03 eV above the lowest that was found at that charge. The level between the two charges' lowest states is at 0.91 eV from the valence band's edge.", "Si_C–N_i(+2) is never the lowest charge (a negative U), by at least 0.02 eV: +3 and +1 are equal at 0.93 eV from the valence band's edge."]}, "run_times": ["HSE06 relaxation and search for lower electronic states in our DFT code, 3 runs (161 atoms): 28 to 31 s each on one H100.", "HSE06 in our DFT code: both charges' relaxations, the points of both curves, and the searches for lower electronic states (161 atoms): 196 s on one H100.", "HSE06 relaxation of the perfect supercell, and band edges in the primitive cell, in our DFT code (160 atoms): 14 s on one H200.", "HSE06 electron–phonon couplings with the band edges in our DFT code (161 atoms): 124 s on one H100.", "DD-r²SCAN in our DFT code: both charges' relaxations, the points of both curves, and the searches for lower electronic states (161 atoms): 301 s on one H100.", "DD-r²SCAN relaxation of the perfect supercell, and band edges in the primitive cell, in our DFT code (160 atoms): 15 s on one H200.", "HISS in our DFT code: both charges' relaxations, the points of both curves, and the searches for lower electronic states (161 atoms): 281 s on one H100.", "HISS relaxation of the perfect supercell, and band edges in the primitive cell, in our DFT code (160 atoms): 38 s on one H200.", "r²SCAN in our DFT code: both charges' relaxations, the points of both curves, and the searches for lower electronic states (161 atoms): 1,759 s on 32 vCPUs (Intel Xeon Platinum 8488C).", "r²SCAN relaxation of the perfect supercell, and band edges in the primitive cell, in our DFT code (160 atoms): 17 s on 32 vCPUs (AMD EPYC)."]}